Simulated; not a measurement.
{"series": "WOF3* → WF3* + O*, on the clean faces of conductors", "what_changes": "the face", "about": "These values are gathered from the members' own records, and the series may have further members that aren't given here. A pair of members is compared in the methods that have both. The methods disagree on it if two put it in opposite orders, each by more than any stated margin, and it's otherwise too close to tell if one is within that margin. Signs are counted likewise. A percentage is null where the mean size is within the margin. Agreement between methods doesn't show that they're right.", "quantities": [{"quantity": "the reaction's energy, in eV", "methods_and_checks": ["Plane-wave PAW DFT. rev-vdW-DF2 made the structures and vibrations, from starts that learned potentials proposed, and r²SCAN+rVV10, optB88-vdW and RPBE are single points on those structures. optB88-vdW is close kin to rev-vdW-DF2, so their agreement shows little, and RPBE has no dispersion, so it binds large fragments too weakly. A star marks what is adsorbed. Each fragment is alone in its cell on a clean face, where a film that grows is crowded and rough. Energies are electronic, with no zero-point energy unless they say so. Against 9 binding energies of H, O and small molecules on Ru, Rh and Ir, derived from measurements, the mean absolute error was 0.33 eV (29% of the mean size) in rev-vdW-DF2, 0.49 (43%) in r²SCAN+rVV10, 0.33 (29%) in optB88-vdW and 0.29 (25%) in RPBE. In rev-vdW-DF2, all of them were too strong. RPBE's error is mostly that of NH₃ and two alkanes, which it binds too weakly or not at all. In rev-vdW-DF2, 7 differences between them of over 0.2 eV (0.61 on average) were 25% off, and 100% had the right sign. So rev-vdW-DF2 missed our pass mark (0.2 eV and 25%, with differences under 50% off and 85% right in sign). Trends between faces are barely tested. No measured case had a halogen, a precursor or a large ligand, or was on Mo or a compound. In all 26 whole reactions that were checked against tabulated enthalpies (of metal halides, carbonyls and RuO₄), all four methods put the way from the gaseous precursor to the film too far uphill, by a mean 1.6 to 1.9 eV a molecule (47% to 57% of the mean size). Their spread doesn't show this error, and how it's shared among the steps is unknown."], "members": [{"member": "W(110)", "rev-vdW-DF2": -0.46, "r²SCAN+rVV10": -0.56, "optB88-vdW": -0.42, "RPBE": -0.39}, {"member": "tetragonal WSi₂(112)", "note": "O* moves distant atoms of the slab by up to 0.49 Å, so its energy may include a change of the face itself.", "rev-vdW-DF2": 0.64, "r²SCAN+rVV10": 0.53, "optB88-vdW": 0.7, "RPBE": 0.77}], "agreement": {"margin": 0.05, "all methods but RPBE": {"on_each_member's_sign": {"agree": 2, "disagree": 0}, "on_each_pair's_order": {"agree": 1, "disagree": 0}}, "all methods": {"on_each_member's_sign": {"agree": 2, "disagree": 0}, "on_each_pair's_order": {"agree": 1, "disagree": 0}}, "r²SCAN+rVV10 against rev-vdW-DF2": {"on_each_member's_sign": {"agree": 2, "disagree": 0}, "on_each_pair's_order": {"agree": 1, "disagree": 0}, "mean_difference": -0.105, "mean_absolute_difference_as_percent_of_the_mean_size": 19.1, "mean_absolute_difference_in_changes_between_members_as_percent_of_their_mean_size": 0.9}, "optB88-vdW against rev-vdW-DF2": {"on_each_member's_sign": {"agree": 2, "disagree": 0}, "on_each_pair's_order": {"agree": 1, "disagree": 0}, "mean_difference": 0.05, "mean_absolute_difference_as_percent_of_the_mean_size": 9.1, "mean_absolute_difference_in_changes_between_members_as_percent_of_their_mean_size": 1.8}, "RPBE against rev-vdW-DF2": {"on_each_member's_sign": {"agree": 2, "disagree": 0}, "on_each_pair's_order": {"agree": 1, "disagree": 0}, "mean_difference": 0.1, "mean_absolute_difference_as_percent_of_the_mean_size": 18.2, "mean_absolute_difference_in_changes_between_members_as_percent_of_their_mean_size": 5.5}}}, {"quantity": "the barrier, as the rise from the reactants to the highest of them, the top and the products, in eV", "methods_and_checks": ["Plane-wave PAW DFT. rev-vdW-DF2 made the structures and vibrations, from starts that learned potentials proposed, and r²SCAN+rVV10, optB88-vdW and RPBE are single points on those structures. optB88-vdW is close kin to rev-vdW-DF2, so their agreement shows little, and RPBE has no dispersion, so it binds large fragments too weakly. A star marks what is adsorbed. Each fragment is alone in its cell on a clean face, where a film that grows is crowded and rough. Energies are electronic, with no zero-point energy unless they say so. Against 15 barriers of small molecules on Ru, Rh, Ir and NiAl, derived from measurements (three are those of functionals that match molecular beams, one of them RPBE), the mean absolute error was 0.41 eV (46% of the mean size) in rev-vdW-DF2, 0.50 (55%) in r²SCAN+rVV10, 0.35 (39%) in optB88-vdW and 0.16 (18%) in RPBE. On average rev-vdW-DF2 put the 7 from the gas 0.56 eV (77%) too low, the 5 splittings on the surface 0.29 eV (31%) too low and the 3 recombinations 0.28 eV (22%) too high. In rev-vdW-DF2, 29 differences between them of over 0.2 eV (0.87 on average) were 58% off, and 86% had the right sign. So rev-vdW-DF2 missed our pass mark (0.2 eV and 25%, with differences under 50% off and 85% right in sign). RPBE met it. Trends between faces are barely tested. No measured case had a halogen, a precursor or a large ligand, or was on Mo or a silicide. In all 26 whole reactions that were checked against tabulated enthalpies (of metal halides, carbonyls and RuO₄), all four methods put the way from the gaseous precursor to the film too far uphill, by a mean 1.6 to 1.9 eV a molecule (47% to 57% of the mean size). Their spread doesn't show this error, and how it's shared among the steps is unknown."], "members": [{"member": "W(110)", "rev-vdW-DF2": 0.67, "r²SCAN+rVV10": 0.66, "optB88-vdW": 0.68, "RPBE": 0.72}, {"member": "tetragonal WSi₂(112)", "note": "O* moves distant atoms of the slab by up to 0.49 Å, so its energy may include a change of the face itself. ", "rev-vdW-DF2": 1.41, "r²SCAN+rVV10": 1.48, "optB88-vdW": 1.36, "RPBE": 1.46}], "agreement": {"margin": 0.05, "all methods but RPBE": {"on_each_member's_sign": {"agree": 2, "disagree": 0}, "on_each_pair's_order": {"agree": 1, "disagree": 0}}, "all methods": {"on_each_member's_sign": {"agree": 2, "disagree": 0}, "on_each_pair's_order": {"agree": 1, "disagree": 0}}, "r²SCAN+rVV10 against rev-vdW-DF2": {"on_each_member's_sign": {"agree": 2, "disagree": 0}, "on_each_pair's_order": {"agree": 1, "disagree": 0}, "mean_difference": 0.03, "mean_absolute_difference_as_percent_of_the_mean_size": 3.8, "mean_absolute_difference_in_changes_between_members_as_percent_of_their_mean_size": 10.8}, "optB88-vdW against rev-vdW-DF2": {"on_each_member's_sign": {"agree": 2, "disagree": 0}, "on_each_pair's_order": {"agree": 1, "disagree": 0}, "mean_difference": -0.02, "mean_absolute_difference_as_percent_of_the_mean_size": 2.9, "mean_absolute_difference_in_changes_between_members_as_percent_of_their_mean_size": 8.1}, "RPBE against rev-vdW-DF2": {"on_each_member's_sign": {"agree": 2, "disagree": 0}, "on_each_pair's_order": {"agree": 1, "disagree": 0}, "mean_difference": 0.05, "mean_absolute_difference_as_percent_of_the_mean_size": 4.8, "mean_absolute_difference_in_changes_between_members_as_percent_of_their_mean_size": 0.0}}}]}